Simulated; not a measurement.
{"formula": "MnH2S2", "space_group": "C2/m", "property": "altermagnetism and spin splitting", "method": {"name": "r²SCAN+rVV10", "program": "dft", "known_error": "Its classing of a given order agreed with a second analysis for all 137 antiferromagnets in our tests, so it is as sure as the calculated order and structure."}, "notes": ["These values belong to the calculated collinear order, which may well not be the real one, and another order would have others.", "The remaining notes are on the crystal's structure and ground state.", "A non-collinear magnetic order, of which none was calculated, may be lower.", "Without a U, the gap in r²SCAN+rVV10 of a compound with moments on an open d shell can be several times too narrow.", "r²SCAN+rVV10 can choose the wrong magnetic order, or give one to a crystal that really has none."], "caution": "The crystal's structure or ground state is in some doubt; see the notes after the results.", "structure": {"cell": {"a": 5.735, "b": 3.338, "c": 8.382, "beta": 90.98}, "sites": [["Mn", "2a", 0, 0, 0], ["H", "4i", 0.0511, 0, 0.5281], ["S", "4i", 0.3306, 0, 0.8419]], "relaxed_in": "r²SCAN+rVV10", "starting_structure": "a calculated one from the Alexandria database"}, "values": {"is_altermagnet": false, "largest_spin_moment_within_a_sphere_μB": 2.92}, "ground_state": {"method": "r²SCAN+rVV10", "program": "dft", "energy_above_hull_meV_per_atom": 79, "magnetic_order": "antiferromagnetic"}, "notes_on_the_results": {"notes": ["In the calculated order, spins are opposed in half of the Mn–Mn pairs at 3.32 Å and in none at 3.34 Å. The real crystal's pattern can be another.", "It isn't an altermagnet, since a translation takes one spin's atoms to the other's, which makes the two spins' bands the same at every k-point. None of the orders that were searched is one.", "The remaining notes are on the crystal's structure and ground state.", "In its magnetic order, a distortion shifts atoms by up to 0.03 Å, which is averaged out in the structure that is given."]}}